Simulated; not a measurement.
{"property": "binding of a point defect to a dislocation", "host": "GaSb", "host_structure": "zinc-blende", "dislocation": "90° Shockley partial", "burgers_vector": "1/6⟨112⟩, 2.50 Å long", "line": "⟨110⟩", "glide_plane": "{111}", "core": "Sb core", "form": "glide set, with the double-period reconstruction", "defect": "Mn in place of Ga", "series": ["Substitutes for Ga, and its vacancy, at the 90° Shockley partial (Sb core; double period) in GaSb, by defect", "Mn in place of Ga at the dislocations of GaSb, by dislocation"], "definition": "The defect's energy in the perfect crystal less that at its best place found at the core, each over the same cell without it, so that a positive value means attraction. The defect is defined by the atoms added and removed, and may take any shape. The main value has the Fermi level at the middle of each method's own gap, and on each side the charge that HSE06 makes stable there, among those found. The cores' own bands keep their filling.", "cell": "A periodic cell of 576 atoms, 17.3 Å long along the line, has two straight dislocations of opposite sign, joined by a ribbon of intrinsic stacking fault. Each lies 21 Å from the nearest other, and the cell was strained to cancel its mean stress, except along the line. The two cores are chemically unlike, and can carry opposite charges, which shifts each one's electrostatic potential. One dislocation takes the defect.", "method": "Plane-wave PAW DFT in our DFT code, at 0 K, with no vibrations or spin–orbit coupling. Every run has a cutoff of 330 eV (the middle of its fade, and below the program's default for many elements), with our DFT code's larger frozen core for Sb, and Gaussian smearing of 0.01 eV. r²SCAN relaxed the structures, at its own lattice. The values in HSE06 and a dielectric-dependent r²SCAN hybrid (6.4% exact exchange, which is 1/ε∞ in r²SCAN) are single points on those. Each supercell's energy follows our DFT code's search for lower electronic states, magnetic ones included. The reference is a perfect supercell of 576 atoms with the same length along the line. Forces are under 0.02 eV/Å, at the k-point (¼, ¼, ¼). Charged cells have Kumagai and Oba's correction, with r²SCAN's static permittivity (a mean of 16.8), and the two cells are aligned by the potential at the atoms farthest from the cores. A charge counts only where our own test finds its carriers bound to the defect, and not spread through the cell or along a core. A carrier that only a hybrid's own relaxation would trap is missed.", "search": "At the core the learned potential PET-OMat made 65 relaxations, from unlike sites and from random leaps. At each charge of the main search another learned potential relaxed 45 starts. DFT relaxed 18 structures: the lowest of those and some sites picked for their strain or bonding, and at other charges its own lowest and some with a bond opened. The perfect crystal was searched likewise, with 5 in DFT.", "known_errors": "This kind of calculation missed its small check against measurements. In Si, r²SCAN binds neutral O 44% and neutral B 90% more strongly than measured, and neutral Au 53% more weakly, though measurements average over sites. A weaker check of sites, mostly against images of nitride alloys, passed with 9 of 10: in eight cases in GaN, AlN and diamond (four from one experiment) r²SCAN puts the solute on the observed side of the core, as its size alone would, and in GaN it picks the dislocation that gathers more Al, but not the one that gathers more Mg. Binding energies in other hosts, and the charge levels, are unchecked. In 15 repeats, a cell with 1.8 times the atoms changed r²SCAN's binding by 0.025 eV (3%) on average, and by up to 0.08 eV (20%) for a charged dopant in GaAs. In 5, a longer line changed it by 0.016 eV (1%) on average. In 29 random cases, two searches from different seeds, one twice as wide and neither with exchanges of atoms, gave main values within 0.05 eV in 25. For a vacancy and an interstitial in SiC they differed by 0.6 and 0.7 eV (19 and 66%). In 6 cases the energy at some charge differed by over 0.1 eV, so the other charges and the levels are less sure. On 67 bindings in 14 semiconductors, r²SCAN in VASP differed by 0.024 eV (2%) on average, and at most by 0.18 eV (43%), for Cu in InP. That leaves out five in which VASP ended in another spin state, and those in which it gave no value. In 58 tests of r²SCAN, PBEsol and RPBE on small cells, these settings gave forces within 0.5% of those at 600 eV with the default cores.", "doubts": ["A charged defect's binding here includes the electrostatic potential of a charged line, which depends on the distance to the other core, and in a real crystal on its screening.", "Some of these results are doubtful; see the notes after them."], "charge": {"at_the_core": -1, "in_the_perfect_crystal": -1}, "binding_energy_eV": {"r²SCAN": 0.57, "HSE06": 0.63, "dielectric-dependent r²SCAN hybrid": 0.6}, "agreement": "All find attraction. They span 0.06 eV, or 10% of their mean size.", "by_charge": {"0": {"r²SCAN at the core": "leaves holes in a band", "r²SCAN in the perfect crystal": "4 Sb + 5 Ga at 2.65–3.20 Å, 4.0 μB, and metastable, as freeing carriers to a band gains 1.92 eV"}, "−1": {"r²SCAN at the core": "4 Sb at 2.69–2.73 Å, 5.0 μB", "r²SCAN in the perfect crystal": "4 Sb at 2.68 Å, 5.0 μB", "binding_eV": {"r²SCAN": 0.57, "HSE06": 0.63}}, "−2": {"r²SCAN at the core": "5 Sb at 2.67–3.05 Å, 4.0 μB, but not stable while the clean core is neutral, so the core itself may hold these carriers", "r²SCAN in the perfect crystal": "not calculated"}, "−3": {"r²SCAN at the core": "5 Sb at 2.67–3.10 Å, 5.0 μB, but not stable while the clean core is neutral, so the core itself may hold these carriers", "r²SCAN in the perfect crystal": "not calculated"}}, "charge_levels": {"about": "Transitions between the charges that count, in eV above the perfect crystal's valence edge, so with no shallow, hydrogen-like ones. HSE06 has only the charges that r²SCAN makes stable, or nearly so, in or near its gap, at the core or in the crystal. The core's are given only within the window in which the clean core stays neutral, as judged by the clean array's bands and by opening a bond to trap two carriers. Here it's narrowed by a deeper trap, which separate runs found by relaxing a guest's charged form without the guest.", "r²SCAN": {"crystal's_gap": 0.42, "in_the_perfect_crystal": "none found", "window": [0.07, 0.2], "at_the_core": "none found", "binding_eV_with_the_Fermi_level_at_the_window's_ends": [0.57, 0.57]}, "HSE06": {"crystal's_gap": 0.78, "in_the_perfect_crystal": "none found", "window": [0.1, 0.42], "at_the_core": "none found", "binding_eV_with_the_Fermi_level_at_the_window's_ends": [0.63, 0.63]}}, "structures_in_r²SCAN": {"about": "Of the main states. Atoms are given in Å from the guest, with z along the line, and at the core y normal to {111}. The crystal's nearest neighbours are 2.66 Å apart. A Löwdin charge depends on its basis, and suits only a comparison of the two places.", "clean_core": {"period_ang": 8.67, "in_8.67_ang_of_line": {"rings_of_3_4_5_or_7_atoms": {"5": 4, "7": 8}, "atoms_without_their_four_usual_neighbours": {"Sb bonded to 3 Ga and 1 Sb": 4}}, "shortest_and_longest_bonds_ang": {"Ga–Sb": [2.6, 2.78], "Sb–Sb": [2.91, 2.91]}, "least_and_greatest_bond_angle_deg": [95, 134]}, "at_the_core": {"ang_from_the_core's_middle": 0.6, "side": "level with its middle", "clean_site's_Voronoi_volume_percent_over_the_crystal's": 2.0, "clean_site's_neighbours": {"Sb": 4}, "electron's_potential_energy_at_the_clean_site_over_the_far_atoms'_eV": -0.34, "nearest_atoms": "4 Sb at 2.69–2.73 Å", "ang_off_its_site": 0.14, "host_atoms_that_moved_over_0.3_bonds": 0, "Lowdin_charge_e": 0.99, "moment_added_to_the_cell_muB": 5.0, "guest's_Hirshfeld_moment_muB": 4.43, "charge_correction_eV": 0.03, "atoms": ["Mn 0.00 0.00 0.00", "Sb 1.33 -1.15 -2.04", "Sb 0.82 2.53 -0.48", "Sb -2.41 -1.08 -0.59", "Sb 0.16 -1.21 2.44", "Ga -0.46 3.37 1.68", "Ga -3.69 -0.10 1.48", "Sb 4.00 -1.16 -0.83", "Ga 0.68 -3.77 1.87", "Sb -3.10 2.52 1.62", "Ga -0.46 3.42 -2.65", "Ga -3.43 -0.10 -2.79", "Sb -2.49 -1.20 3.56", "Ga 1.63 -0.05 4.27", "Ga 0.89 -3.73 -2.55", "Ga -2.82 -3.69 -0.54", "Sb 0.95 2.53 3.90", "Ga 1.67 -0.05 -4.46"]}, "in_the_perfect_crystal": {"nearest_atoms": "4 Sb at 2.68 Å", "ang_off_its_site": 0.01, "host_atoms_that_moved_over_0.3_bonds": 0, "Lowdin_charge_e": 0.99, "moment_added_to_the_cell_muB": 5.0, "guest's_Hirshfeld_moment_muB": 4.41, "charge_correction_eV": 0.04, "atoms": ["Mn 0.00 0.00 0.00", "Sb 1.27 -0.90 2.18", "Sb 1.27 -0.90 -2.18", "Sb 0.01 2.68 0.00", "Sb -2.52 -0.90 0.00", "Ga 0.04 -0.02 -4.33", "Ga 0.04 -0.02 4.33", "Ga -3.77 -0.02 -2.15", "Ga -1.23 3.56 -2.15", "Ga -3.77 -0.02 2.15", "Ga -1.23 3.56 2.15", "Ga -2.53 -3.53 0.00", "Ga 1.28 -3.53 2.19", "Ga 1.28 -3.53 -2.19", "Ga 2.49 3.56 0.00", "Ga 3.75 -0.02 2.19", "Ga 3.76 -0.02 -2.19"]}}, "notes_on_the_results": {"doubts": ["In r²SCAN the clean cell would itself take up charge at that Fermi level, so the neutral line isn't the true reference there.", "Our DFT code warned of gap_may_close in HSE06 and the dielectric-dependent r²SCAN hybrid."]}, "run_times": ["r²SCAN relaxation of the host alone in the dipole's cell, with a search for lower electronic states, in our DFT code (576 atoms): 64 s on one H100.", "a search of a defect's sites and shapes, with the learned potential PET-OMat, 2 runs (576 atoms): 99 to 110 s each on 16 vCPUs (Intel Xeon).", "r²SCAN relaxation of the defect in the dipole's cell, with a search for lower electronic states, in our DFT code, 18 runs (576 atoms): 102 to 223 s each on one H100.", "relaxations with a learned potential, and not DFT, 9 runs (576 atoms): 4 to 8 s each on one shared H100.", "r²SCAN relaxation of the host after the guest has left, in the dipole's cell, with a search for lower electronic states, in our DFT code, 4 runs (576 atoms): 68 to 110 s each on one H100.", "HSE06 single point of the defect in the dipole's cell, with a search for lower electronic states, in our DFT code, 3 runs (576 atoms): 181 to 319 s each on one H100.", "HSE06 single point of the host alone in the dipole's cell, with a search for lower electronic states, in our DFT code (576 atoms): 132 s on one H100.", "r²SCAN relaxation of carriers that the clean core traps, in the dipole's cell, with a search for lower electronic states, in our DFT code, 2 runs (576 atoms): 67 to 74 s each on one H100.", "HSE06 single point of carriers that the clean core traps, in the dipole's cell, with a search for lower electronic states, in our DFT code (576 atoms): 142 s on one H100.", "dielectric-dependent r²SCAN hybrid single point of the defect in the dipole's cell, with a search for lower electronic states, in our DFT code (576 atoms): 275 s on one H100.", "dielectric-dependent r²SCAN hybrid single point of the host alone in the dipole's cell, with a search for lower electronic states, in our DFT code (576 atoms): 180 s on one H100.", "r²SCAN relaxation of the host alone in the perfect supercell, with a search for lower electronic states, in our DFT code (576 atoms): 57 s on one H100.", "r²SCAN relaxation of the defect in the perfect supercell, with a search for lower electronic states, in our DFT code, 5 runs (576 atoms): 106 to 204 s each on one H100.", "HSE06 single point of the defect in the perfect supercell, with a search for lower electronic states, in our DFT code (576 atoms): 316 s on one H100.", "HSE06 single point of the host alone in the perfect supercell, with a search for lower electronic states, in our DFT code (576 atoms): 136 s on one H100.", "dielectric-dependent r²SCAN hybrid single point of the defect in the perfect supercell, with a search for lower electronic states, in our DFT code (576 atoms): 299 s on one H100.", "dielectric-dependent r²SCAN hybrid single point of the host alone in the perfect supercell, with a search for lower electronic states, in our DFT code (576 atoms): 161 s on one H100."]}